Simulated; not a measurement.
{"formula": "LaSbS", "space_group": "P4/nmm", "property": "Bader charges", "method": {"name": "r²SCAN+rVV10, with Bader's analysis of the density", "program": "our DFT code", "known_error": "In our tests on over 100 crystals, our DFT code's and VASP's mean charges of an element differed by 0.01 e in the median, and by about 0.3 e at most, in perchlorates, where our DFT code's match a calculation with all the electrons."}, "notes": ["A Bader charge is not an oxidation state: in a salt it's usually smaller, and in an alloy it also counts how the atoms share the space.", "Our own script averages the atoms' charges, and gives any maximum of the density on a bond between two like atoms of a non-metal or metalloid to those atoms.", "Electrons between the atoms, as in an electride, count as an atom's unless the density has a maximum there.", "The values leave out spin–orbit coupling."], "values": {"mean_charges_e": {"La": 1.79, "Sb": -0.47, "S": -1.32}, "mean_basin_volumes_Å3": {"La": 21.4, "Sb": 29.3, "S": 28.2}}, "structure": {"origin_choice": 2, "cell": {"a": 4.179, "c": 9.033}, "sites": [["La", "2c", 0.25, 0.25, 0.3067], ["Sb", "2a", 0.75, 0.25, 0], ["S", "2c", 0.25, 0.25, 0.6287]], "relaxed_in": "r²SCAN+rVV10", "starting_structure": "a calculated one from the Open Quantum Materials Database"}, "ground_state": {"method": "r²SCAN+rVV10", "program": "our DFT code", "energy_above_hull_meV_per_atom": 0, "magnetic_order": "none"}, "run_times": {"this_property": ["Our DFT code, r²SCAN+rVV10 single point with Bader charges (6 atoms, 576 k-points): 23 s on 4 vCPUs (AMD EPYC)."]}}